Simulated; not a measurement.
{"material": "Rh(001) on V-ended V₃Si(001) (A15 structure)", "family": "metal films on ceramics with which they would react", "design": {"metal": "Rh(001)", "substrate": "V3Si(001):V"}, "interface": "Rh(001) on V-ended V₃Si(001) (A15 structure)", "metal_structure": "fcc", "model": "A clean film on a clean face, at 0 K. It is strained to a common cell with at least six of its atoms to a layer, and never to a smaller one or a multiple of that, even where the two lattices match, so it usually meets the face at many different sites. The work of adhesion is the work to part them, or twice the metal's surface energy if that is less. The contact angle follows from it by the Young–Dupré equation.", "method": "r²SCAN+rVV10 with PAW at 450 eV, in the DFT code. The learned potential PET-MAD searched for the face's reconstruction and the film's placing, and DFT relaxed the lowest that it found, with the ceramic's lower half held and the film's outer layers rigid. There is no dipole correction. Each material's crystal and surface energy, and an insulator's band edges, were calculated once beforehand, and aren't among this design's timed runs.", "check_against_measurements": {"summary": "This method failed its check. On 45 pairs that would react, changes in the work of adhesion were 1.3 J/m² from those of liquid drops, mostly read at second hand, where 0.45 was allowed and predicting none gives 0.94. Under half of the large changes had the right sign. The drops' works were divided by 0.78, for temperature. A real drop lies on the products of its reaction, while this film lies on the unreacted crystal. The angle was not scored, and the height and any barrier are unchecked.", "properties": {}}, "warnings": ["This face's ending names its highest atoms, or an ionic crystal's highest cation, which needn't make up its whole outer plane."], "caution": "Some of these results are doubtful; see the notes after them.", "work_of_adhesion_J_per_m2": 5.99, "work_to_part_J_per_m2": 5.99, "work_to_part_before_sides_relax_J_per_m2": 7.3, "work_to_part_by_PET_MAD_J_per_m2": 5.23, "given_back_as_sides_relax_J_per_m2": {"film": 1.03, "ceramic": 0.28}, "contact_angle_degrees": 19, "metal_surface_energy_J_per_m2": 3.08, "ceramic_surface_energy_mean_of_both_faces_J_per_m2": 2.97, "first_layer_above_highest_ceramic_atom_angstrom": 0.96, "first_layer_to_nearest_ceramic_atom": {"Rh–V": {"least_angstrom": 2.21, "mean_angstrom": 2.42, "film_atoms": 13, "film_atoms_near_the_least": 11, "near_means_within_angstrom": 0.35}, "Rh–Si": {"least_angstrom": 2.43, "mean_angstrom": 3.04, "film_atoms": 13, "film_atoms_near_the_least": 6, "near_means_within_angstrom": 0.35}}, "in_the_top_angstrom_of_a_cell_of_the_bare_face": "1 V", "area_angstrom2": 87.2, "film_principal_strains": [-0.0333, -0.0333], "angle_as_laid_between_film_shortest_in_plane_bond_and_face_shortest_repeat_degrees": 33.7, "k_mesh": [3, 3, 1], "crystals": ["V₃Si is indexed in Pm-3n, with a = 4.668 Å, as DFT relaxed it. It started from the Crystallography Open Database's entry 2300555, which PET-MAD relaxed first."], "structure_relaxed_by_PET_MAD": {"cell_angstrom": [[9.337, 0.0, 0.0], [0.0, 9.337, 0.0], [0.0, 0.0, 26.515]], "elements": ["V", "V", "V", "V", "V", "V", "V", "V", "Si", "Si", "Si", "Si", "V", "V", "V", "V", "V", "V", "V", "V", "V", "V", "V", "V", "Si", "Si", "Si", "Si", "V", "V", "V", "V", "V", "V", "V", "V", "V", "V", "V", "V", "Si", "Si", "Si", "Si", "V", "V", "V", "V", "V", "V", "V", "V", "V", "V", "V", "V", "Si", "Si", "Si", "Si", "V", "V", "V", "V", "Rh", "Rh", "Rh", "Rh", "Rh", "Rh", "Rh", "Rh", "Rh", "Rh", "Rh", "Rh", "Rh", "Rh", "Rh", "Rh", "Rh", "Rh", "Rh", "Rh", "Rh", "Rh", "Rh", "Rh", "Rh", "Rh", "Rh", "Rh", "Rh", "Rh", "Rh", "Rh", "Rh", "Rh", "Rh", "Rh", "Rh", "Rh", "Rh", "Rh", "Rh", "Rh", "Rh", "Rh", "Rh", "Rh", "Rh", "Rh", "Rh", "Rh", "Rh", "Rh"], "positions_angstrom": [[2.333, 3.515, 5.627], [2.333, 8.184, 5.627], [7.002, 3.515, 5.627], [7.002, 8.184, 5.627], [2.333, 1.152, 5.628], [2.333, 5.821, 5.628], [7.002, 1.152, 5.628], [7.002, 5.821, 5.628], [9.336, 0.0, 5.5], [9.336, 4.668, 5.5], [4.667, 0.0, 5.5], [4.667, 4.668, 5.5], [9.336, 2.334, 6.493], [9.336, 7.003, 6.493], [4.667, 2.334, 6.493], [4.667, 7.003, 6.493], [1.17, 9.337, 7.821], [1.17, 4.668, 7.821], [5.839, 9.337, 7.821], [5.839, 4.668, 7.821], [3.497, 9.336, 7.821], [3.497, 4.668, 7.821], [8.165, 9.336, 7.821], [8.165, 4.668, 7.821], [2.334, 2.334, 7.857], [2.334, 7.002, 7.857], [7.002, 2.334, 7.857], [7.002, 7.002, 7.857], [0.0, 2.334, 8.978], [0.0, 7.003, 8.978], [4.668, 2.334, 8.978], [4.668, 7.003, 8.978], [2.314, 3.515, 10.132], [2.343, 8.16, 10.174], [6.991, 3.485, 10.177], [7.015, 8.192, 10.136], [2.335, 1.147, 10.132], [2.31, 5.84, 10.15], [7.016, 1.187, 10.187], [7.004, 5.817, 10.144], [0.007, -0.012, 10.164], [-0.011, 4.67, 10.17], [4.68, 0.027, 10.16], [4.666, 4.651, 10.146], [9.329, 2.319, 11.355], [9.343, 6.997, 11.4], [4.664, 2.35, 11.39], [4.675, 7.006, 11.284], [1.182, 9.273, 12.488], [1.091, 4.692, 12.547], [5.838, 9.426, 12.52], [5.782, 4.647, 12.523], [3.545, 0.03, 12.489], [3.451, 4.664, 12.399], [8.219, 0.019, 12.503], [8.162, 4.627, 12.495], [2.315, 2.325, 12.374], [2.307, 6.975, 12.501], [6.991, 2.361, 12.546], [7.035, 7.023, 12.389], [0.134, 2.158, 13.759], [-0.135, 6.914, 13.914], [4.457, 2.458, 13.84], [4.741, 7.112, 13.49], [10.797, 5.919, 15.226], [12.076, 7.976, 14.663], [9.518, -0.221, 14.888], [11.382, 3.553, 14.579], [13.402, 4.999, 14.716], [14.403, 7.022, 15.703], [14.183, 9.667, 14.884], [11.712, 1.115, 14.59], [15.5, 3.514, 15.053], [16.334, 5.819, 14.524], [7.069, 8.289, 14.588], [16.798, 1.42, 14.78], [8.857, 4.172, 14.923], [9.036, 5.72, 17.166], [10.437, 7.92, 17.106], [8.258, 0.057, 17.174], [9.727, 2.103, 16.393], [11.191, 4.167, 17.21], [12.529, 6.398, 17.204], [13.976, 8.706, 17.329], [11.835, 0.776, 17.225], [13.291, 2.758, 16.386], [14.756, 4.917, 17.173], [16.313, 7.18, 17.198], [15.416, 1.481, 17.162], [16.992, 3.526, 17.23], [10.798, 6.099, 19.121], [12.234, 8.254, 19.121], [10.08, 0.353, 19.121], [11.516, 2.508, 19.121], [12.952, 4.663, 19.121], [14.389, 6.817, 19.121], [15.825, 8.972, 19.121], [13.671, 1.072, 19.121], [15.107, 3.226, 19.121], [16.543, 5.381, 19.121], [8.643, 7.536, 19.121], [17.262, 1.79, 19.121], [9.361, 3.944, 19.121], [9.002, 5.74, 21.015], [10.439, 7.895, 21.015], [8.284, -0.006, 21.015], [9.72, 2.149, 21.015], [11.157, 4.304, 21.015], [12.593, 6.458, 21.015], [14.03, 8.613, 21.015], [11.875, 0.712, 21.015], [13.312, 2.867, 21.015], [14.748, 5.022, 21.015], [16.184, 7.176, 21.015], [15.466, 1.431, 21.015], [16.903, 3.585, 21.015]]}, "structure_relaxed_by_DFT": {"cell_angstrom": [[9.337, 0.0, 0.0], [0.0, 9.337, 0.0], [0.0, 0.0, 26.515]], "elements": ["V", "V", "V", "V", "V", "V", "V", "V", "Si", "Si", "Si", "Si", "V", "V", "V", "V", "V", "V", "V", "V", "V", "V", "V", "V", "Si", "Si", "Si", "Si", "V", "V", "V", "V", "V", "V", "V", "V", "V", "V", "V", "V", "Si", "Si", "Si", "Si", "V", "V", "V", "V", "V", "V", "V", "V", "V", "V", "V", "V", "Si", "Si", "Si", "Si", "V", "V", "V", "V", "Rh", "Rh", "Rh", "Rh", "Rh", "Rh", "Rh", "Rh", "Rh", "Rh", "Rh", "Rh", "Rh", "Rh", "Rh", "Rh", "Rh", "Rh", "Rh", "Rh", "Rh", "Rh", "Rh", "Rh", "Rh", "Rh", "Rh", "Rh", "Rh", "Rh", "Rh", "Rh", "Rh", "Rh", "Rh", "Rh", "Rh", "Rh", "Rh", "Rh", "Rh", "Rh", "Rh", "Rh", "Rh", "Rh", "Rh", "Rh", "Rh", "Rh", "Rh", "Rh"], "positions_angstrom": [[2.333, 3.515, 5.627], [2.333, 8.184, 5.627], [7.002, 3.515, 5.627], [7.002, 8.184, 5.627], [2.333, 1.152, 5.628], [2.333, 5.821, 5.628], [7.002, 1.152, 5.628], [7.002, 5.821, 5.628], [9.336, 0.0, 5.5], [9.336, 4.668, 5.5], [4.667, 0.0, 5.5], [4.667, 4.668, 5.5], [9.336, 2.334, 6.493], [9.336, 7.003, 6.493], [4.667, 2.334, 6.493], [4.667, 7.003, 6.493], [1.17, 9.337, 7.821], [1.17, 4.668, 7.821], [5.839, 9.337, 7.821], [5.839, 4.668, 7.821], [3.497, 9.336, 7.821], [3.497, 4.668, 7.821], [8.165, 9.336, 7.821], [8.165, 4.668, 7.821], [2.334, 2.334, 7.857], [2.334, 7.002, 7.857], [7.002, 2.334, 7.857], [7.002, 7.002, 7.857], [0.0, 2.334, 8.978], [0.0, 7.003, 8.978], [4.668, 2.334, 8.978], [4.668, 7.003, 8.978], [2.325, 3.5, 10.132], [2.335, 8.158, 10.147], [7.0, 3.484, 10.157], [7.016, 8.181, 10.132], [2.333, 1.165, 10.127], [2.322, 5.846, 10.139], [7.02, 1.194, 10.164], [7.014, 5.83, 10.139], [0.008, -0.01, 10.154], [-0.002, 4.67, 10.152], [4.676, 0.026, 10.146], [4.675, 4.654, 10.126], [9.336, 2.323, 11.35], [9.349, 6.983, 11.398], [4.651, 2.362, 11.38], [4.681, 7.005, 11.281], [1.199, 9.282, 12.473], [1.122, 4.684, 12.524], [5.844, 9.427, 12.492], [5.8, 4.653, 12.522], [3.537, 0.041, 12.475], [3.453, 4.658, 12.379], [8.21, 0.019, 12.487], [8.163, 4.625, 12.472], [2.316, 2.315, 12.366], [2.327, 6.985, 12.46], [6.991, 2.359, 12.505], [7.056, 7.009, 12.372], [0.12, 2.131, 13.75], [-0.094, 6.95, 13.887], [4.466, 2.443, 13.841], [4.775, 7.13, 13.474], [10.781, 5.88, 15.21], [12.063, 7.938, 14.656], [9.5, -0.251, 14.879], [11.399, 3.515, 14.563], [13.374, 4.999, 14.691], [14.403, 6.995, 15.665], [14.167, 9.676, 14.856], [11.658, 1.088, 14.611], [15.495, 3.565, 15.037], [16.399, 5.855, 14.532], [7.035, 8.314, 14.545], [16.789, 1.456, 14.807], [8.861, 4.141, 14.901], [9.019, 5.699, 17.143], [10.421, 7.896, 17.087], [8.236, 0.023, 17.114], [9.757, 2.1, 16.411], [11.179, 4.172, 17.18], [12.52, 6.377, 17.161], [13.971, 8.683, 17.292], [11.838, 0.718, 17.177], [13.271, 2.726, 16.354], [14.758, 4.91, 17.142], [16.29, 7.156, 17.184], [15.405, 1.45, 17.144], [16.962, 3.514, 17.194], [10.789, 6.081, 19.089], [12.226, 8.236, 19.089], [10.071, 0.335, 19.089], [11.507, 2.49, 19.089], [12.944, 4.644, 19.089], [14.38, 6.799, 19.089], [15.817, 8.954, 19.089], [13.662, 1.054, 19.089], [15.098, 3.208, 19.089], [16.535, 5.363, 19.089], [8.634, 7.517, 19.089], [17.253, 1.772, 19.089], [9.353, 3.926, 19.089], [8.994, 5.722, 20.984], [10.43, 7.876, 20.984], [8.275, -0.024, 20.984], [9.712, 2.131, 20.984], [11.148, 4.285, 20.984], [12.585, 6.44, 20.984], [14.021, 8.595, 20.984], [11.866, 0.694, 20.984], [13.303, 2.849, 20.984], [14.739, 5.004, 20.984], [16.176, 7.158, 20.984], [15.458, 1.413, 20.984], [16.894, 3.567, 20.984]]}, "notes_on_the_results": {"known_limit": "The work to part is the strained film's, while the metal's surface energy is the unstrained one. The contact angle, the cap on the work of adhesion and any interface energy therefore mix the two, and may be biased where the strain changes the film's area by over 5%, as it does in this cell. The size of that bias wasn't calculated. ", "warnings": ["The first layer's atoms have moved sideways against one another by 0.9 Å in rms, so that layer has turned or rearranged under the rest of the film, and the results are for that structure. In PET-MAD this placing takes 5.23 J/m² to part, against a median of 5.23 for all 16.", "The ceramic's top, from which the height is taken, is at its highest V, and 0.31 Å above the bare face's. Of the atoms in its outer 1 Å, 3 of 4 V have risen by 0.18 to 0.32 Å. The rest have kept their heights within 0.1 Å.", "Relaxed from where they part, the two sides would give 6.15 J/m². The work to part is less, since a side lies lower when it's relaxed as it was first made.", "By PET-MAD's energies of known phases, these two would react, by 0.36 eV an atom. This is their contact before any new phase has grown."]}, "run_times": ["search of a film's placings with PET-MAD (116 atoms): 298 s on 16 vCPUs (AMD EPYC).", "r²SCAN+rVV10 relaxation of a slab, 6 runs (52 to 116 atoms): 24 to 2,781 s each on 16 vCPUs (AMD EPYC, Intel Xeon)."]}